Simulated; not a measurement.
{"formula": "Ta5B6", "space_group": "Cmmm", "property": "dilute substitutional solute", "of": {"solute": "Si"}, "method": {"name": "r²SCAN supercell, relaxed in a fixed cell and corrected for its strain", "program": "dft", "known_error": "In pure non-magnetic metals, plain r²SCAN missed 22 measured heats of solution by 0.13 eV on average and up to 0.5, 32 changes of volume by 0.6 Å³ and up to 3.8, with transition metals' the worst, and 18 bindings with a vacancy by 0.07 eV and up to 0.2, and all three heats at saturation were 0.3 to 0.7 eV too high; no compound was checked."}, "notes": ["One atom of Si took the place of one of B or Ta in a supercell of 99 atoms that repeats every 9.4 Å, and the atoms were relaxed in the fixed cell. Each of six unlike sites was calculated.", "An element's sites are numbered in the order in which the structure lists them.", "The values leave out spin–orbit coupling."], "structure": {"cell": {"a": 3.142, "b": 22.657, "c": 3.288}, "sites": [["Ta", "2a", 0, 0, 0], ["Ta", "4i", 0, 0.3857, 0], ["Ta", "4j", 0, 0.1943, 0.5], ["B", "4i", 0, 0.2733, 0], ["B", "4j", 0, 0.0825, 0.5], ["B", "4j", 0, 0.4604, 0.5]], "relaxed_in": "r²SCAN", "starting_structure": "a measured one from the Crystallography Open Database"}, "values": {"replaces": "B", "site": ["B", "4i", 0, 0.2733, 0], "heat_of_solution_from_its_element_eV": 1.49, "chemical_potential_of_the_replaced_atom_for_that_heat_from_its_element_eV": -0.49, "heat_of_solution_at_saturation_eV": 1.54, "change_of_volume_Å3_per_solute_atom": 7.7}, "ground_state": {"method": "r²SCAN", "program": "dft", "energy_above_hull_meV_per_atom": 0, "magnetic_order": "none"}, "notes_on_the_results": {"notes": ["Its heat of solution on B1 is 1.49 eV, counted from Si (space group Fd-3m). That is for the growth of the host that favours the solute most, with a chemical potential, counted from the element at 0 K, of −0.49 eV for B, in equilibrium with solid TaB from the Materials Project. The heat would be 1.75 eV on B2, 2.62 eV on B3, 2.85 eV on Ta2, 2.93 eV on Ta3 and 4.39 eV on Ta1, in the growth that favours each. So those differences needn't be site preferences. The Si prefers the site of B1 to that of Ta2 by 1.39 eV where the host is grown poorest in B, and the site of B1 to that of Ta2 by 1.33 eV where it is poorest in Ta. At saturation the heat on B1 is 1.54 eV, with chemical potentials, counted from the elements at 0 K, of −0.05 eV for Si and −0.49 eV for B, in equilibrium with solid TaB from the Materials Project and solid TaSi₂ from the Materials Project. The higher the heat at saturation, the less dissolves.", "With the Si on B1, relaxing moves the nearest atoms: 2 B by 0.11 Å outwards. The Si ends 0.06 Å off the site, and as nearest neighbours has 2 B at 2.04 Å. By the cell's stress and the host's bulk modulus, each atom of Si would swell the crystal by 7.7 Å³, or 73% of a mean atom's volume. For the fixed cell's strain, 0.04 eV has been taken off its energy there. For a large misfit, larger cells changed the heats by up to 0.2 eV in our three tests, and may change them by more. This state has no moments, and no run started with one on the solute.", "On B2 the Si would change the volume by +7.8 Å³, has next to no moment, and has 2 B at 2.00 Å. On B3 it would change the volume by +8.3 Å³, has next to no moment, and has 3 B at 1.95 to 1.99 Å. On Ta2 it would change the volume by −2.1 Å³, has next to no moment, and has 7 B at 2.21 to 2.66 Å and 4 Ta at 2.63 Å. On Ta3 it would change the volume by −4.0 Å³, has next to no moment, and has 7 B at 2.41 to 2.54 Å and 4 Ta at 2.82 Å.", "No site between the atoms was calculated. Each cell was relaxed again after the Si had been pushed 0.3 Å off its place, so that no symmetry could hold it. That lowered the cell's energy by 0.10 eV for the lone Si on Ta1, and the results above are for that form. A lower form may still have been missed. Zero-point motion and the entropy of vibrations are left out."]}, "run_times": {"this_property": ["Choice of a supercell: 3 s on 16 vCPUs (AMD EPYC).", "r²SCAN single point, 17 runs: from 28 s (11 atoms, 1,296 k-points) to 13 min (99 atoms, 144 k-points, spin-polarised) on 16 vCPUs (AMD EPYC), summing to 44 min.", "r²SCAN relaxation in a fixed cell, 20 runs (99 atoms, 3×3×3 k-mesh): from 32 s (4 steps) to 6.4 min (spin-polarised, 6 steps) on 16 vCPUs (AMD EPYC), summing to 32 min.", "Together these used 20 vCPU-hours.", "Its runs, timed or not, include those on the perfect crystal, but not any shared ones behind its elements' energies and its competing phases."]}}